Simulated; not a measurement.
{"formula": "CaBiRhO6", "space_group": "P-31c", "property": "Bader charges", "method": {"name": "r²SCAN, with Bader's analysis of the density", "program": "our DFT code", "known_error": "In our tests on over 100 crystals, our DFT code's and VASP's mean charges of an element differed by 0.01 e in the median, and by about 0.3 e at most, in perchlorates, where our DFT code's match a calculation with all the electrons."}, "notes": ["A Bader charge is not an oxidation state: in a salt it's usually smaller, and in an alloy it also counts how the atoms share the space.", "Our own script averages the atoms' charges, and gives any maximum of the density on a bond between two like atoms of a non-metal or metalloid to those atoms.", "Electrons between the atoms, as in an electride, count as an atom's unless the density has a maximum there.", "The values leave out spin–orbit coupling.", "The remaining notes are on the crystal's structure and ground state.", "Without a U, r²SCAN can turn an insulating oxide or halide with moments into a metal.", "The magnetic orders were compared without spin–orbit coupling, which is strong on Rh, and can change which is lowest.", "r²SCAN can give a metal moments that are too large, or that the real one lacks, and can choose the wrong order."], "caution": "The crystal's structure or ground state is in some doubt; see the notes after the results.", "structure": {"cell": {"a": 5.371, "c": 9.822}, "sites": [["Ca", "2b", 0, 0, 0], ["Bi", "2c", "1/3", "2/3", 0.25], ["Rh", "2d", "2/3", "1/3", 0.25], ["O", "12i", 0.0262, 0.3743, 0.6391]], "relaxed_in": "r²SCAN", "starting_structure": "a calculated one from the Alexandria database"}, "values": {"mean_charges_e": {"Ca": 1.67, "Bi": 2.51, "Rh": 1.87, "O": -1.01}, "mean_basin_volumes_Å3": {"Ca": 12.3, "Bi": 13.5, "Rh": 10.0, "O": 14.5}}, "ground_state": {"method": "r²SCAN", "program": "our DFT code", "energy_above_hull_meV_per_atom": 73, "magnetic_order": "antiferromagnetic", "kind_of_order_is_decided_in_this_method": false}, "notes_on_the_results": {"notes": ["The remaining notes are on the crystal's structure and ground state.", "The magnetic order is undecided, since the lowest states are too close to rank with confidence.", "The Rh ions lie on a symmetry axis and, by a rough count from the net moment, may have their d level partly filled. Uniform strains that split it led to no clearly lower state, but no run started from a Jahn–Teller distortion that alternates from ion to ion. So r²SCAN could have missed a gap that needs such a distortion, or an order of the orbitals or charges."]}, "run_times": {"this_property": ["Our DFT code, r²SCAN single point with Bader charges (18 atoms, 600 k-points, spin-polarised): 62 s on 16 vCPUs (AMD EPYC)."]}}